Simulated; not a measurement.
{"formula": "Hf4O", "space_group": "R-3", "property": "electric field gradients and quadrupole couplings", "method": {"name": "r²SCAN", "program": "dft", "known_error": "In our tests on 74 crystals, 83 quadrupole couplings of various elements lay typically 10% from the measured ones, and within 25% four times in five, though small ones can be far off."}, "notes": ["The gradients are for atoms at rest. Vzz is the tensor's principal value of largest size. A coupling is the size of eQVzz/h, for the isotope's tabulated quadrupole moment Q (Stone, IAEA, INDC(NDS)-0833, 2021). A site's number counts its element's sites in the structure's order.", "Spin–orbit coupling is left out, which can move the gradients at and beside Hf. In our tests it moved some heavy elements' by next to nothing, and Bi's in Bi₂Se₃ by over half."], "caution": "Some of these results are doubtful; see the notes after them.", "values": {"sites": {"Hf1": {"Vzz_1e21_V_per_m2": -8.17, "asymmetry": 0.53, "isotope": "177Hf", "quadrupole_coupling_size_MHz": 666, "highest_NQR_line_MHz": 139}, "Hf2": {"Vzz_1e21_V_per_m2": 7.8, "asymmetry": 0.97, "isotope": "177Hf", "quadrupole_coupling_size_MHz": 636, "highest_NQR_line_MHz": 122}, "O1": {"Vzz_1e21_V_per_m2": -0.5, "asymmetry": 0.0, "Vzz_axis": "along c", "isotope": "17O", "quadrupole_coupling_size_MHz": 0.308, "highest_NQR_line_MHz": 0.092}, "O2": {"Vzz_1e21_V_per_m2": -0.23, "asymmetry": 0.0, "Vzz_axis": "along c", "isotope": "17O", "quadrupole_coupling_size_MHz": 0.143, "highest_NQR_line_MHz": 0.043}}}, "structure": {"cell": {"a": 5.564, "c": 30.55}, "sites": [["Hf", "18f", 0.0013, 0.3354, 0.8738], ["Hf", "18f", 0.0016, 0.3388, 0.3745], ["O", "3a", 0, 0, 0], ["O", "6c", 0, 0, 0.2498]], "relaxed_in": "r²SCAN", "starting_structure": "a guess, made by putting other elements into another crystal's structure, and relaxing or resizing it with learned potentials"}, "ground_state": {"method": "r²SCAN", "program": "dft", "energy_above_hull_meV_per_atom": 3, "magnetic_order": "none"}, "notes_on_the_results": {"notes": ["By Löwdin's projections, O1's p orbital along the axis of Vzz holds 1.64 electrons, and the two across it 1.63 each on average; O2's p orbital along the axis of Vzz holds 1.64 electrons, and the two across it 1.63 each on average. These counts move charge from anions to cations, so they compare only between sites with like neighbours, and to about 0.03 electron. In our tests an imbalance of under 0.2 electron followed the gradient poorly.", "At Hf1 and Hf2, a coarser mesh of k-points may change the gradient by up to a quarter, or by 0.04 × 10²¹ V/m² where it is small.", "Where the asymmetry is near 1, Vzz's sign and axis say little."]}, "run_times": {"this_property": ["r²SCAN single point with electric field gradients, 2 runs (15 atoms): 29 s (392 k-points) and 70 s (864 k-points) on 16 vCPUs (Intel Xeon).", "r²SCAN single point (15 atoms, 392 k-points): 20 s on 16 vCPUs (AMD EPYC).", "Together these used 32 vCPU-minutes."]}}